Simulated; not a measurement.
{"formula": "Ta2Mo2O11", "space_group": "R-3m", "property": "surface energy and band edges", "of": {"face": "(0 0 0 1)", "termination": "O, with Mo at 1.70 Å beneath it as cut"}, "method": {"name": "r²SCAN+rVV10 on a slab, with HSE06 for the band edges that are marked so", "program": "dft", "known_error": "In our tests on ten faces, ionisation energies were on average 0.4 eV off in HSE06 and 0.8 in r²SCAN, and up to 1.1 and 1.7 too low (MgO), and seven faces' affinities 0.3 and 0.4 eV off on average, and up to 0.9 and 1.2; the surface energy is untested."}, "notes": ["Layers, chains or molecules can stay where the learned potential left them, with forces under the limit, so the outer atoms' moves are unsure.", "The cut isn't flat, but goes round some atoms.", "The cut breaks no bond between nearest neighbours.", "The slab is bare and stoichiometric. A learned potential (PET-OMat) chose its cut and starting positions, from which r²SCAN+rVV10 relaxed it, with its middle held. A reconstruction may have been missed.", "The remaining notes are on the crystal's structure and ground state.", "In a wide-gap oxide of Ti, V, Nb, Ta, Mo or W, the gap in r²SCAN+rVV10 is typically 0 to 15% below the measured edge of absorption, by our tests.", "With spin–orbit coupling a gap in r²SCAN+rVV10 is usually too narrow, so it needn't be nearer the real one than the gap without."], "values": {"surface_energy_J_per_m2": 0.26, "cleavage_energy_meV_per_A2": 32.5, "ionisation_energy_eV": 9.01, "electron_affinity_eV": 5.91, "ionisation_energy_hse06_eV": 9.76, "electron_affinity_hse06_eV": 5.7, "gap_at_face_eV": 3.1, "tensile_surface_stress_averaged_over_directions_N_per_m": -0.4, "outer_atoms_move_out_from_slab_middle_A": {"O": -0.02}}, "structure": {"cell": {"a": 5.639, "c": 24.921}, "sites": [["Ta", "6c", 0, 0, 0.127], ["Mo", "6c", 0, 0, 0.3842], ["O", "6c", 0, 0, 0.3159], ["O", "9d", 0.5, 0, 0.5], ["O", "18h", 0.1615, 0.8385, 0.0751]], "relaxed_in": "r²SCAN+rVV10", "starting_structure": "a calculated one from the Materials Project", "slab": {"atoms": 45, "thickness_A": 24.9, "surface_cell": {"a": 5.64, "b": 5.64, "gamma": 120.0}}}, "ground_state": {"method": "r²SCAN+rVV10", "program": "dft", "energy_above_hull_meV_per_atom": 16, "magnetic_order": "none"}, "notes_on_the_results": {"notes": ["The values leave out spin–orbit coupling, which takes the crystal's gap from 3.10 to 2.98 eV, and can move both band edges."]}, "run_times": {"this_property": ["The learned potential PET-OMat, first guess at the structure, which DFT may not use (15 atoms): 9 s on 4 vCPUs (AMD EPYC).", "The learned potential PET-OMat, screening and relaxations of candidate slabs (at most 128 atoms, 13 faces): 17 min on 16 vCPUs (AMD EPYC).", "r²SCAN+rVV10 relaxation in a fixed cell (30 atoms, 9 k-points, cell with vacuum, 6 steps): 15 s on 4 vCPUs (Intel Xeon 6975P-C).", "r²SCAN+rVV10 relaxation in a fixed cell (45 atoms, 9 k-points, cell with vacuum, 3 steps): 9 s on 16 vCPUs (AMD EPYC).", "r²SCAN+rVV10 single point, 3 runs: from 5 s (15 atoms, 48 k-points) to 14 s (30 atoms, 16 k-points, cell with vacuum) on 4 vCPUs (AMD EPYC), summing to 29 s.", "r²SCAN+rVV10 single point (45 atoms, 16 k-points, cell with vacuum): 9 s on 16 vCPUs (AMD EPYC).", "r²SCAN+rVV10 single point with band energies (45 atoms, 16 k-points, bands at 12 k-points, cell with vacuum): 18 s on 16 vCPUs (AMD EPYC).", "r²SCAN+rVV10 single point with band energies, 2 runs (15 atoms, bands at 1 k-point): 6 s (25 k-points) and 7 s (32 k-points) on 4 vCPUs (AMD EPYC).", "HSE06 single point with band energies (15 atoms, 25 k-points, bands at 1 k-point): 11 s on 16 vCPUs (AMD EPYC).", "HSE06 single point (30 atoms, 9 k-points, cell with vacuum): 93 s on 16 vCPUs (AMD EPYC).", "Together these used 5.3 vCPU-hours."]}}